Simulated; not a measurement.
{"formula": "PdPt2Ag", "space_group": "P4/mmm", "property": "optical response and colour of a metal", "method": {"name": "r²SCAN", "program": "dft", "known_error": "In our tests on 21 metals, its reflectance near 633 nm missed the measured one by 4 percentage points in the median, but by 19 to 28 in copper, TiN and AuAl₂, and in an earlier test by 38 in VN."}, "notes": ["The spectrum is that of independent particles, without local fields or spin–orbit coupling. The free electrons' damping isn't calculated, but taken as 0.1 eV. The transitions between bands are smeared by 0.1 eV, and their lifetimes, which would smooth peaks and dips, are left out.", "A reflectance is a flat surface's at normal incidence, and the colour is that of its mirror reflection in daylight. They and ε are means over polarisations. The film is free-standing and has that mean ε, and the sunlight is AM1.5G. The sphere is far smaller than the wavelength, and a value for a range is a mean over photon energy.", "r²SCAN puts the filled d bands of Ag too high, so any transitions from them begin too low, in a true metal by some tenths of an eV.", "The lowest plasmon is taken as the first energy at which ε₁ rises through zero with an ε₂ under 2, or under 5 if that zero is sharp."], "values": {"unscreened_plasma_energy_of_free_electrons_eV": 6.64, "least_unscreened_plasma_energy_over_polarisations_eV": 6.11, "polarisation_of_plasmon_and_onset": "across c", "lowest_plasmon_eV": null, "interband_onset_eV": null, "reflectance_percent": {"450 nm": 66, "550 nm": 69, "633 nm": 73, "650 nm": 74}, "permittivity_at_633_nm": {"ε1": -17, "ε2": 18}, "interband_ε2": {"0.5 eV": 98, "0.75 eV": 65, "1 eV": 38, "1.25 eV": 32, "1.5 eV": 26, "2 eV": 17, "3 eV": 10, "5 eV": 4.5}, "plasmonic_quality_−ε1/ε2_at_633_nm": 0.91, "colour_CIELAB": {"L*": 87, "a*": 1, "b*": 3, "C*": 3}, "sunlight_absorbed_by_an_opaque_piece_percent": 24, "daylight_through_a_10_nm_film_percent": 22, "width_of_hyperbolic_range_eV": 0.0, "absorption_of_a_small_sphere_in_water_um2_per_um3": {"400 to 700 nm": 15, "700 to 1350 nm": 2.8}, "mean_interband_ε2_from_800_to_2500_nm": 49}, "structure": {"cell": {"a": 3.923, "c": 4.042}, "sites": [["Pd", "1a", 0, 0, 0], ["Pt", "2e", 0, 0.5, 0.5], ["Ag", "1c", 0.5, 0.5, 0]], "relaxed_in": "r²SCAN", "starting_structure": "a calculated one from the Alexandria database"}, "ground_state": {"method": "r²SCAN", "program": "dft", "energy_above_hull_meV_per_atom": 49, "magnetic_order": "none"}, "notes_on_the_results": {"notes": ["The free electrons' plasma energy is 6.64 eV (6.9 across c and 6.1 along c). The plasmon is given for light polarised across c, where the crystal conducts best. That polarisation's ε₁ first rises through zero at 7.03 eV, but with an ε₂ of 3.1 that is too damped to count as a plasmon. With such a loss a zero counts only if its width is under a fifth of its energy, and this one's width is more than that energy. That polarisation has no plasmon up to 24 eV.", "For light polarised across c, the ε₂ of the transitions between bands is already over 1 at 0.3 eV, the lowest energy that is looked at, so no onset is given.", "At 633 nm, depending on the polarisation, it reflects 75% across c and 69% along c, a contrast of 6 points.", "The absorption of a small sphere of it in water has no strong, clear peak between 0.5 and 5 eV, but rises to 105 μm² per μm³ by 5 eV. The sphere's plasmon needs ε₁ near −3.5 and a small ε₂.", "From 6.91 eV to 7.02 eV, ε₁ is negative for one polarisation and positive for another. But to count as hyperbolic it has to be larger in size than ε₂ in both, and no such range is 0.05 eV wide. Within that stretch it comes nearest at 6.98 eV, where ε is −0.04 + 3.1i across c and 0.05 + 3.1i along c."]}, "run_times": {"this_property": ["r²SCAN single point with independent-particle optics (4 atoms, 896 k-points, 448-point k-mesh for the optics, 73 bands, k·p interpolation between the k-points): 67 s on 4 vCPUs (Intel Xeon)."]}}